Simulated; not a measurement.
{"formula": "HfPdPtAu", "space_group": "I-4m2", "property": "Bader charges", "method": {"name": "r²SCAN, with Bader's analysis of the density", "program": "our DFT code", "known_error": "In our tests on over 100 crystals, our DFT code's and VASP's mean charges of an element differed by 0.01 e in the median, and by about 0.3 e at most, in perchlorates, where our DFT code's match a calculation with all the electrons."}, "notes": ["A Bader charge is not an oxidation state: in a salt it's usually smaller, and in an alloy it also counts how the atoms share the space.", "Our own script averages the atoms' charges, and gives any maximum of the density on a bond between two like atoms of a non-metal or metalloid to those atoms.", "Electrons between the atoms, as in an electride, count as an atom's unless the density has a maximum there.", "The values leave out spin–orbit coupling."], "values": {"mean_charges_e": {"Hf": 1.92, "Pd": -0.41, "Pt": -0.88, "Au": -0.64}, "mean_basin_volumes_Å3": {"Hf": 12.2, "Pd": 16.3, "Pt": 19.3, "Au": 18.5}}, "structure": {"cell": {"a": 4.06, "c": 8.043}, "sites": [["Hf", "2a", 0, 0, 0], ["Pd", "2c", 0, 0.5, 0.25], ["Pt", "2d", 0, 0.5, 0.75], ["Au", "2b", 0, 0, 0.5]], "relaxed_in": "r²SCAN", "starting_structure": "a calculated one from the Alexandria database"}, "ground_state": {"method": "r²SCAN", "program": "our DFT code", "energy_above_hull_meV_per_atom": 10, "magnetic_order": "none"}, "run_times": {"this_property": ["Our DFT code, r²SCAN single point with Bader charges (4 atoms, 3,456 k-points): 28 s on 4 vCPUs (AMD EPYC)."]}}